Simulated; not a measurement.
{"formula": "Ca2MgScSe4", "space_group": "P2/m", "property": "plasma frequency and Fermi velocity", "method": {"name": "r²SCAN", "program": "The DFT code and BoltzTraP2 26.3.1", "known_error": "In our tests on 28 metals, its plasma frequencies missed the measured ones by 13% in the median and were mostly too high, most of all in the magnets Fe and FeSn, at 1.7 and 2.6 times the measured."}, "notes": ["BoltzTraP2 interpolated the bands from 832 irreducible k-points. The sums over the Fermi surface are at 300 K, without spin–orbit coupling. The plasma frequency is Drude's, unscreened. All electrons are taken to have one mean free path λ, which isn't calculated. Correlations that make electrons heavier are left out."], "structure": {"cell": {"a": 6.982, "b": 3.997, "c": 6.988, "beta": 109.37}, "sites": [["Ca", "1a", 0, 0, 0], ["Ca", "1f", 0, 0.5, 0.5], ["Mg", "1e", 0.5, 0.5, 0], ["Sc", "1g", 0.5, 0, 0.5], ["Se", "2m", 0.2718, 0, 0.7578], ["Se", "2n", 0.2686, 0.5, 0.2557]], "relaxed_in": "r²SCAN", "starting_structure": "a calculated one from the Alexandria database"}, "values": {"plasma_frequency_eV": 2.91, "rms_fermi_velocity_1e5_m_per_s": 4.68, "resistivity_times_mean_free_path_1e-16_ohm_m2": 28.2, "lowest_plasma_frequency_eV": 2.63, "highest_plasma_frequency_eV": 3.34, "resistivity_times_mean_free_path_along_best_axis_1e-16_ohm_m2": 22.8, "resistivity_times_mean_free_path_along_worst_axis_1e-16_ohm_m2": 33.5}, "ground_state": {"method": "r²SCAN", "program": "dft", "energy_above_hull_meV_per_atom": 59, "magnetic_order": "none"}, "notes_on_the_results": {"notes": ["The plasma frequency is 3.34 eV along b, 2.71 along [101] and 2.63 along [10−1], with a root mean square of 2.91. On their own k-mesh, these sums have 0.34 states per eV and atom at the Fermi level.", "The resistivity times λ is 22.8 × 10⁻¹⁶ Ω m² along b, 30.6 along [101] and 33.5 along [10−1], with a harmonic mean of 28.2."]}, "run_times": {"this_property": ["r²SCAN single point with band energies, 5 runs (8 atoms, 250 k-points): from 9 s (bands at 320 k-points) to 20 s (bands at 832 k-points) on 16 vCPUs (AMD EPYC), summing to 66 s.", "BoltzTraP2, band interpolation and Boltzmann transport, 3 runs (8 atoms, 3 bands): from 3 s (113 irreducible k-points) to 5 s (832 irreducible k-points) on 4 vCPUs (AMD EPYC), summing to 11 s.", "Together these used 18 vCPU-minutes."]}}